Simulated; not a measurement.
{"formula": "Mg2Ag3Zn4", "space_group": "C2/m", "property": "electric field gradients and quadrupole couplings", "method": {"name": "r²SCAN", "program": "dft", "known_error": "In our tests on 74 crystals, 83 quadrupole couplings of various elements lay typically 10% from the measured ones, and within 25% four times in five, though small ones can be far off."}, "notes": ["The gradients are for atoms at rest. Vzz is the tensor's principal value of largest size. A coupling is the size of eQVzz/h, for the isotope's tabulated quadrupole moment Q (Stone, IAEA, INDC(NDS)-0833, 2021). A site's number counts its element's sites in the structure's order."], "caution": "Some of these results are doubtful; see the notes after them.", "values": {"sites": {"Mg": {"Vzz_1e21_V_per_m2": 0.66, "asymmetry": 0.25, "isotope": "25Mg", "quadrupole_coupling_size_MHz": 3.2, "highest_NQR_line_MHz": 0.947}, "Ag1": {"Vzz_1e21_V_per_m2": -2.46, "asymmetry": 0.49}, "Ag2": {"Vzz_1e21_V_per_m2": -2.87, "asymmetry": 0.41}, "Zn1": {"Vzz_1e21_V_per_m2": 0.75, "asymmetry": 0.49, "Vzz_axis": "at 39° to its shortest bond (to Zn)", "isotope": "67Zn", "quadrupole_coupling_size_MHz": 2.2, "highest_NQR_line_MHz": 0.634}, "Zn2": {"Vzz_1e21_V_per_m2": -1.28, "asymmetry": 0.27, "Vzz_axis": "at 26° to its shortest bond (to Ag)", "isotope": "67Zn", "quadrupole_coupling_size_MHz": 3.78, "highest_NQR_line_MHz": 1.12}}}, "structure": {"cell": {"a": 9.033, "b": 4.107, "c": 8.408, "beta": 111.53}, "sites": [["Mg", "4i", 0.3378, 0, 0.7775], ["Ag", "2a", 0, 0, 0], ["Ag", "4i", 0.3318, 0, 0.4346], ["Zn", "4i", 0.0016, 0, 0.3397], ["Zn", "4i", 0.3285, 0, 0.1101]], "relaxed_in": "r²SCAN", "starting_structure": "a calculated one from the Alexandria database"}, "ground_state": {"method": "r²SCAN", "program": "dft", "energy_above_hull_meV_per_atom": 56, "magnetic_order": "none"}, "notes_on_the_results": {"notes": ["At Zn2, a coarser mesh of k-points changes the gradient by 6%.", "At Mg, Ag1 and Ag2, a coarser mesh of k-points may change the gradient by up to a quarter, or by 0.04 × 10²¹ V/m² where it is small."]}, "run_times": {"this_property": ["r²SCAN single point with electric field gradients, 2 runs (9 atoms): 20 s (1,512 k-points) and 38 s (2,800 k-points) on 16 vCPUs (AMD EPYC)."]}}